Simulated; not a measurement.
{"formula": "SrCa2V2O8", "space_group": "R-3m", "property": "band gap", "method": {"name": "HSE06, without phonons or spin–orbit coupling, but for the values that name the coupling", "program": "dft"}, "notes": ["Coordinates of k are in the reciprocal axes of the conventional cell."], "structure": {"cell": {"a": 5.526, "c": 19.248}, "sites": [["Sr", "3a", 0, 0, 0], ["Ca", "6c", 0, 0, 0.1989], ["V", "6c", 0, 0, 0.4066], ["O", "6c", 0, 0, 0.3181], ["O", "18h", 0.1658, 0.8342, 0.1039]], "relaxed_in": "r²SCAN", "starting_structure": "a calculated one from the Open Quantum Materials Database"}, "values": {"band_gap_eV": 5.07, "gap_type": "indirect", "valence_top_at": "Γ", "conduction_bottom_at": "zone-boundary point k = (0.5, 0, 0.5)", "least_direct_gap_eV": 5.32, "least_direct_gap_at": "zone-boundary point k = (0, 0, 1.5)", "band_gap_with_spin_orbit_eV": 5.07}, "ground_state": {"method": "r²SCAN", "program": "dft", "energy_above_hull_meV_per_atom": 1, "band_gap_eV": 3.9, "magnetic_order": "none"}, "notes_on_the_results": {"notes": ["Spin–orbit coupling doesn't change the gap in r²SCAN on this structure, and so is taken not to change HSE06's."], "on_the_method": {"known_error": "In our tests on 35 oxides of early transition metals to which it gave over 4 eV, HSE06's gap was always wider than the measured one, mostly an edge of absorption, by 1.0 eV on average."}}, "run_times": {"this_property": ["HSE06 single point with band energies (13 atoms, 36 k-points, bands at 4 k-points): 15 s on 16 vCPUs (AMD EPYC).", "r²SCAN+SOC single point with band energies (13 atoms, 4×4×4 k-mesh, with a search for the band edges over many further k-points): 10 s on 16 vCPUs (AMD EPYC).", "Together these used 6.7 vCPU-minutes.", "Of these, the runs added for a study of the band edges with spin–orbit coupling (methods run: r²SCAN+SOC) used 2.7 vCPU-minutes.", "A calculation may also rest on runs that weren't added for it."]}}